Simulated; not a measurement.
{"formula": "La6ZnN2", "space_group": "I4/mmm", "property": "Bader charges", "method": {"name": "r²SCAN+rVV10, with Bader's analysis of the density", "program": "our DFT code", "known_error": "In our tests on over 100 crystals, our DFT code's and VASP's mean charges of an element differed by 0.01 e in the median, and by about 0.3 e at most, in perchlorates, where our DFT code's match a calculation with all the electrons."}, "notes": ["Sites are numbered by element in the order of the structure's list, and are given only where an element's atoms differ by 0.05 e or more.", "A Bader charge is not an oxidation state: in a salt it's usually smaller, and in an alloy it also counts how the atoms share the space.", "Our own script averages the atoms' charges, and gives any maximum of the density on a bond between two like atoms of a non-metal or metalloid to those atoms.", "Electrons between the atoms, as in an electride, count as an atom's unless the density has a maximum there."], "caution": "The crystal's structure or ground state is in some doubt; see the notes after the results.", "values": {"mean_charges_e": {"La": 0.85, "Zn": -1.54, "N": -1.79}, "charges_of_unlike_sites_e": {"La1": 1.06, "La2": 0.75}, "mean_basin_volumes_Å3": {"La": 29.0, "Zn": 31.6, "N": 14.9}}, "structure": {"cell": {"a": 5.353, "c": 16.43}, "sites": [["La", "4e", 0, 0, 0.2472], ["La", "8g", 0, 0.5, 0.1044], ["Zn", "2a", 0, 0, 0], ["N", "4d", 0, 0.5, 0.25]], "relaxed_in": "r²SCAN+rVV10", "starting_structure": "a calculated one from the Alexandria database"}, "ground_state": {"method": "r²SCAN+rVV10", "program": "our DFT code", "energy_above_hull_meV_per_atom": 87, "magnetic_order": "ferromagnetic", "kind_of_order_is_decided_in_this_method": false}, "notes_on_the_results": {"notes": ["The remaining notes are on the crystal's structure and ground state.", "The magnetic order is undecided, since a rougher run with opposed spins, which are slight within the atomic spheres, ended near or below parallel spins and wasn't followed up. DFT often gives a metal weak moments that the real one lacks, so this one's may not be real."]}, "run_times": {"this_property": ["Our DFT code, r²SCAN+rVV10 single point with Bader charges (9 atoms, 392 k-points, spin-polarised): 33 s on 16 vCPUs (AMD EPYC)."]}}